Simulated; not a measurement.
{"formula": "Li2Sn(OH)6·2H2O", "space_group": "P2_1/c", "property": "Seebeck coefficient against doping and temperature", "of": {"carriers": "electrons"}, "method": {"name": "Boltzmann equation at a constant relaxation time, on r²SCAN's bands with spin–orbit coupling and without rVV10", "program": "The DFT code and BoltzTraP2 26.3.1", "known_error": "In our only tests with gaps over 1 eV in r²SCAN, on three oxides and TiCoSb, whose gaps reach 2.2 eV, it fell short of all 14 measured coefficients, typically by a third. Our checks add no k-points between the lines that a note describes, so a value can occasionally be off by several times what they show, above all where many bands cross near an edge, as in a supercell."}, "notes": ["Each mass is that of one parabolic band with as many electrons and the same conductivity or Seebeck coefficient.", "The values without an axis are for grains of all orientations side by side. In so low a symmetry the axes are the conductivity's principal ones, which are found anew at each doping and temperature.", "While one sign of carrier conducts, the coefficient depends on how the relaxation time changes with energy, and not on its length. The second set of values has scattering in proportion to the density of states, which in doped crystals missed measurements by more, nearly always falling short, and sometimes had the wrong sign.", "The highest power factor is sought among the dopings of 10¹⁷ to 10²¹ per cm³ that give the coefficient the carriers' own sign, and leave the Fermi level within 0.5 eV of the gap.", "Doping only moves the Fermi level in the static crystal's bands, which is crude at 10²¹ per cm³. Phonon drag and polarons are left out, and whether the crystal can be so doped or so heated isn't calculated.", "The remaining notes are on the crystal's structure and ground state.", "The gap in r²SCAN+rVV10 is typically 20 to 30% too narrow, by our tests."], "values": {"net_doping_per_cm3": [1e+18, 1e+19, 1e+20, 1e+21], "seebeck_coefficient_microvolt_per_K": {"300 K": [-410, -218, -72, null], "600 K": [-500, -304, -129, null], "900 K": [-554, -357, -172, null]}, "seebeck_coefficient_with_scattering_by_density_of_states_microvolt_per_K": {"300 K": [-365, -177, -46, null], "600 K": [-452, -258, -91, null], "900 K": [-503, -307, -127, null]}, "seebeck_coefficient_by_axis_microvolt_per_K": {"best conducting": {"300 K": [null, null, -72, null], "600 K": [-500, -304, -129, null], "900 K": [-554, -357, -173, null]}, "second": {"300 K": [-410, -218, -71, null], "600 K": [-500, -304, -129, null], "900 K": [-553, -356, -172, null]}, "third": {"300 K": [-410, -218, -72, null], "600 K": [-500, -304, -129, null], "900 K": [-554, -357, -172, null]}}, "conductivity_over_relaxation_time_1e18_per_ohm_m_s": {"300 K": [0.053, 0.53, 5.1, null], "600 K": [0.051, 0.51, 5.0, null], "900 K": [0.05, 0.5, 4.8, null]}, "conductivity_over_relaxation_time_by_axis_1e18_per_ohm_m_s": {"best conducting": {"300 K": [null, null, 5.2, null], "600 K": [0.053, 0.52, 5.1, null], "900 K": [0.051, 0.51, 5.0, null]}, "second": {"300 K": [0.053, 0.53, 5.1, null], "600 K": [0.051, 0.51, 4.9, null], "900 K": [0.05, 0.5, 4.8, null]}, "third": {"300 K": [0.052, 0.52, 4.9, null], "600 K": [0.05, 0.5, 4.8, null], "900 K": [0.049, 0.49, 4.7, null]}}, "fermi_level_above_the_conduction_band_bottom_eV": {"300 K": [-0.06, 0.01, 0.14, null], "600 K": [-0.17, -0.05, 0.13, null], "900 K": [-0.31, -0.12, 0.1, null]}, "conductivity_mass_in_electron_masses": {"300 K": [0.53, 0.53, 0.56, null], "600 K": [0.55, 0.55, 0.57, null], "900 K": [0.57, 0.57, 0.58, null]}, "seebeck_mass_in_electron_masses": {"300 K": [0.52, 0.52, 0.53, null], "600 K": [0.53, 0.53, 0.53, null], "900 K": [0.53, 0.53, 0.54, null]}, "highest_power_factor_over_relaxation_time_1e10_W_per_m_K2_s": {"300 K": 3.0, "600 K": 8.3, "900 K": 15}, "doping_at_that_power_factor_per_cm3": {"300 K": 3e+19, "600 K": 9e+19, "900 K": 2e+20}, "seebeck_coefficient_at_that_power_factor_microvolt_per_K": {"300 K": -134, "600 K": -134, "900 K": -135}, "gap_of_these_bands_eV": 5.09}, "structure": {"cell": {"a": 6.043, "b": 10.284, "c": 5.957, "beta": 117.98}, "sites": [["Li", "4e", 0.3274, 0.0665, 0.655], ["Sn", "2a", 0, 0, 0], ["O", "4e", 0.0896, 0.1165, 0.7721], ["O", "4e", 0.2111, 0.1202, 0.3074], ["O", "4e", 0.3261, 0.6057, 0.6051], ["O", "4e", 0.3497, 0.6281, 0.1792], ["H", "4e", 0.0646, 0.6227, 0.8894], ["H", "4e", 0.1507, 0.2103, 0.2885], ["H", "4e", 0.3014, 0.6972, 0.6328], ["H", "4e", 0.3594, 0.6242, 0.3515], ["H", "4e", 0.477, 0.1314, 0.3036]], "relaxed_in": "r²SCAN+rVV10", "starting_structure": "a measured one from the Crystallography Open Database"}, "ground_state": {"method": "r²SCAN+rVV10", "program": "dft", "energy_above_hull_meV_per_atom": 0, "magnetic_order": "none"}, "notes_on_the_results": {"notes": ["The bands have a gap of 5.09 eV, against a gap of 5.08 eV without spin–orbit coupling.", "Within 0.3 eV of their bottom, the conduction bands have minima at Γ (one valley).", "The sums count the calculated bands' states within 1.2 eV of the band edges, with BoltzTraP2's limit on the Fermi function's argument (fd._FD_XMAX) set to 60. For the second set, our script finds the mean squared velocity at each energy in bins of 0.005 meV, on up to eight randomly shifted k-meshes.", "BoltzTraP2 interpolated the bands from 316 k-points that symmetry leaves distinct, and misses further points near the edges by about 1 meV. The crystal's lattice planes lie up to 10.3 Å apart, so each k-point near a band edge was put on a line of 12 across the zone, at right angles to those planes. As a check, the sums were repeated with lines of half as many, and with a Fourier series that is smoother from one line to the next, each time with other random shifts. That changes the given tables of Seebeck coefficients and conductivities by 5% or less, with a coefficient's size taken as at least 86 μV/K and at most 500. Any that it changes by over 5%, or doesn't give, is null, as is an axis's coefficient wherever its conductivity is. So is any mass or power factor that rests on one, or itself changes by over 10%, or whose best doping isn't settled.", "A Seebeck coefficient is also null where the Fermi level would lie over 0.5 eV beyond the gap, which wasn't calculated."]}, "run_times": {"this_property": ["r²SCAN single point (42 atoms, 32 k-points): 16 s on 4 vCPUs (AMD EPYC).", "r²SCAN single point (42 atoms, 132 k-points): 12 s on 16 vCPUs (AMD EPYC).", "r²SCAN single point with band energies, 2 runs (42 atoms, 32 k-points): 8 s (bands at 10 k-points) and 13 s (bands at 85 k-points) on 16 vCPUs (AMD EPYC).", "r²SCAN+SOC single point with band energies, 3 runs (42 atoms, 32 k-points): from 32 s (bands at 12 k-points) to 1.7 min (bands at 82 k-points) on 16 vCPUs (Intel Xeon), summing to 3.1 min.", "r²SCAN+SOC single point with band energies (42 atoms, 32 k-points, bands at 222 k-points): 3.4 min on 16 vCPUs (Intel Xeon).", "BoltzTraP2, band interpolation and Boltzmann transport, 3 runs (42 atoms, 20 bands): from 25 s to 37 s (both of those: 316 irreducible k-points) on 4 vCPUs (AMD EPYC), summing to 98 s.", "BoltzTraP2, band interpolation and search for valleys (42 atoms, 20 bands, 100 irreducible k-points): 2 s on 4 vCPUs (Intel Xeon).", "Together these used 2.0 vCPU-hours."]}}